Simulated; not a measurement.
{"formula": "CsKZn2Cl6", "space_group": "C2/c", "property": "band gap", "method": {"name": "HSE06, without phonons or spin–orbit coupling, but for the values that name the coupling", "program": "dft"}, "structure": {"cell": {"a": 13.655, "b": 13.157, "c": 6.968, "beta": 102.18}, "sites": [["Cs", "4e", 0, 0.1857, 0.25], ["K", "4e", 0, 0.6072, 0.25], ["Zn", "8f", 0.2187, 0.0883, 0.7649], ["Cl", "8f", 0.1161, 0.419, 0.175], ["Cl", "8f", 0.1603, 0.2441, 0.6958], ["Cl", "8f", 0.1443, 0.0218, 0.0097]], "relaxed_in": "r²SCAN+rVV10", "starting_structure": "a calculated one from the Alexandria database"}, "values": {"band_gap_eV": 5.8, "gap_type": "direct", "valence_top_at": "Γ", "conduction_bottom_at": "Γ", "least_direct_gap_eV": 5.8, "band_gap_with_spin_orbit_eV": 5.79}, "ground_state": {"method": "r²SCAN+rVV10", "program": "dft", "energy_above_hull_meV_per_atom": 33, "band_gap_eV": 4.88, "magnetic_order": "none"}, "notes_on_the_results": {"notes": ["The gap with spin–orbit coupling is HSE06's, less the 0.01 eV that the coupling takes from the gap in r²SCAN on this structure."], "on_the_method": {"known_error": "In our tests on ten ionic halides to which it gave 4 to 6 eV, HSE06 was 1.1 to 2.6 eV narrower than the measured band gap."}}, "run_times": {"this_property": ["HSE06 single point with band energies (20 atoms, 12 k-points, bands at 3 k-points): 13 s on 16 vCPUs (AMD EPYC).", "r²SCAN single point (20 atoms, 24 k-points): 19 s on 4 vCPUs (Intel Xeon).", "r²SCAN single point (20 atoms, 75 k-points): 5 s on 16 vCPUs (AMD EPYC).", "r²SCAN single point with band energies (20 atoms, 24 k-points, bands at 58 k-points): 8 s on 16 vCPUs (AMD EPYC).", "r²SCAN single point with band energies (20 atoms, 24 k-points, bands at 5 k-points): 23 s on 4 vCPUs (Intel Xeon).", "r²SCAN+SOC single point with band energies (20 atoms, 24 k-points, with a search for the band edges over many further k-points): 39 s on 16 vCPUs (Intel Xeon).", "Together these used 20 vCPU-minutes.", "Of these, the runs added for a study of the band edges with spin–orbit coupling (methods run: r²SCAN, r²SCAN+SOC) used 17 vCPU-minutes.", "A calculation may also rest on runs that weren't added for it."]}}